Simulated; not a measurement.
{"material": "amorphous SiO₂/largely crystalline HfO₂ with an oxide layer of 50% V and 50% Y, at 3.6×10¹⁴ cations/cm²", "family": "thinner and thicker dipole layers between amorphous silica and largely crystalline hafnia", "design": {"dopant": "V", "codopant": "Y", "share": 50, "cations": 4}, "added_cations_1e14_per_cm2": {"V": 1.81, "Y": 1.81}, "method": "Learned potentials made this structure. NEP89 quenched the two films, and PET-MAD relaxed them, and then, with every mass set to 25 u, melted the middle of the stack at 5000 K, held it at 3200 K for 4.5 ps, cooled it to 1400 K in 9 ps and then to 100 K, and relaxed it. r²SCAN at 500 eV (PAW, Γ point, dipole correction) then relaxed it for up to 12 steps, towards 0.12 eV/Å. Atoms tagged 0 stayed where the potentials put them, and those tagged 2 moved as one body. The undoped stacks' and crystalline oxides' values were calculated beforehand in the DFT code, with the same PAW files. A threshold shift is the vacuum step of a blank, which is the same stack with a layer of HfO₂, less this stack's. The blank's layer has as many cations as this one. What HSE06 adds to the blank is taken from a blank with eight. No cell was tested for whether bonds still join the silica to the hafnia.", "check_against_measurements": "At this dose the method failed its check. With La, Al and Y, mean shifts from the blank were 0.165 V off, where predicting no shift gives 0.166, though the three came out in the measured order. From the stack with no layer, which wasn't the check's zero, they were 0.05 V off. The measured values were interpolated or scaled from other doses, and the other elements and quantities are unchecked at this one. No measured shift was compared for V. Measured with Y alone, in other stacks: −0.14 V for 0.1 nm of its oxide, and −0.22 V for 0.7 nm (Zheng et al., IEEE Transactions on Electron Devices, 2022).", "limits": "There is no silicon channel, gate metal or fixed charge, and the layer was put at the interface by hand. The potentials have no explicit long-range electrostatics. PET-MAD's energies favour large dipoles more than r²SCAN's do, so it probably exaggerates differences between layers. The slab's free faces can set its gap. The melt's height is fixed by an assumed volume for each oxide, which the added thickness mostly repeats.", "note": "This is one small glass. Its step scatters from glass to glass by 0.6 to 1.2 V, depending on the layer, so only the mean of many is a prediction. A state's shares are as the DFT code divides it among the atoms, and another division would give other shares.", "zero_of_the_shifts": "The blank only adds HfO₂ to HfO₂, which should shift nothing, yet its vacuum step lies 0.21 ± 0.05 V from that of the stack with no layer, for an unknown cause. So the zero of these shifts is unsure by about that much, and those from the blank were mostly more negative than the measured ones. This layer's mean shift is negative from the blank and positive from the stack with no layer, so the calculation doesn't show which way it moves a threshold.", "threshold_shift_of_all_cells_V": {"mean": -0.202, "standard_error": 0.075, "cells": 128, "mean_from_the_stack_with_no_layer": 0.011}, "r2SCAN": {"vacuum_step_hafnia_less_silica_eV": -0.401, "slab_gap_eV": 1.959, "highest_filled_state_shares": {"O": 0.93, "Si": 0.0, "Hf": 0.05, "V": 0.0, "Y": 0.02}, "lowest_empty_state_shares": {"O": 0.25, "Si": 0.01, "Hf": 0.01, "V": 0.71, "Y": 0.02}, "threshold_shift_V": -0.682, "largest_force_left_eV_per_angstrom": 0.518, "dopants": {"V": {"effective_coordination_number": 4.2, "oxygen_bond_angstrom": 1.746, "share_of_its_oxygens_on_Si": 0.44, "share_of_its_oxygens_on_Hf": 0.33}, "Y": {"effective_coordination_number": 5.3, "oxygen_bond_angstrom": 2.266, "share_of_its_oxygens_on_Si": 0.27, "share_of_its_oxygens_on_Hf": 0.64}}, "Si_O_Si_bridges": 42, "oxygens_on_one_Si": 11, "O_O_bonds": 0}, "structure_from_the_learned_potentials": {"cell_angstrom": [10.5, 10.5, 28.0], "elements": "O O Si Si Si Si O Si O O O Si O O O O O O O O Si Si Si Si O O O O O O O Si O O O O O O Si O Si O O O Si Si Si Si O O Si Si Si O O O Si O O O O O O Si Si Si O O O O O O Hf O O O Hf O Hf O O Hf Hf O Hf O O O O Hf O Hf Hf O O O O O O O O O O O O O O O O Hf O O Hf Hf O Hf O O O O Hf Hf Hf O Hf Hf Hf Hf O O O O O O Hf O O O O Hf Hf O O Hf V Y O O O O O V O Y O O", "tags": "010000111110011101010010010000100010011011011011111011111011000100110000112111222221222122211122112221212111111212222112121212211211222112112121111111111111", "positions_angstrom": [[1.488, 1.186, 6.855], [4.175, 0.299, 10.53], [5.208, 3.607, 6.199], [2.001, 6.512, 8.42], [0.108, 1.765, 7.549], [2.524, 10.424, 6.629], [10.476, 3.718, 12.904], [9.88, 1.369, 10.505], [4.59, 3.228, 14.022], [3.938, 0.804, 14.464], [5.895, 5.208, 15.208], [10.142, 4.735, 7.849], [2.964, 9.984, 8.148], [8.908, 7.722, 9.979], [2.759, 8.8, 15.124], [5.789, 8.75, 13.172], [0.076, 7.246, 5.055], [5.813, 9.528, 15.559], [6.92, 10.474, 6.067], [0.278, 9.171, 14.53], [5.449, 0.636, 6.401], [6.545, 5.991, 6.34], [4.43, 5.919, 11.379], [3.738, 6.014, 6.064], [5.057, 3.62, 7.815], [6.72, 3.935, 9.849], [7.717, 6.801, 5.585], [5.443, 2.107, 5.722], [2.614, 6.814, 5.231], [1.752, 9.341, 5.697], [2.014, 7.273, 9.861], [5.653, 4.68, 8.878], [9.348, 0.839, 7.04], [1.266, 7.563, 7.424], [6.88, 9.28, 10.669], [9.539, 5.99, 7.029], [3.376, 6.123, 7.649], [5.22, 7.322, 11.093], [8.266, 3.972, 10.275], [9.103, 8.836, 6.17], [1.617, 8.336, 14.104], [0.206, 1.701, 9.144], [10.342, 3.314, 7.069], [0.421, 1.385, 11.698], [5.723, 4.33, 13.819], [9.23, 7.217, 5.984], [3.31, 2.334, 14.438], [6.392, 8.209, 11.772], [4.516, 5.153, 9.942], [9.109, 4.435, 9.009], [0.553, 2.211, 13.105], [4.172, 0.146, 9.026], [1.696, 7.082, 11.464], [8.72, 2.5, 10.738], [8.548, 5.198, 11.339], [0.096, 6.732, 11.676], [9.006, 6.774, 11.299], [7.96, 9.428, 8.264], [2.157, 2.298, 13.334], [9.239, 10.388, 10.358], [6.523, 4.466, 5.773], [3.907, 4.44, 5.636], [3.986, 0.092, 5.882], [8.264, 9.23, 9.818], [1.427, 7.761, 5.807], [8.323, 10.082, 6.838], [5.245, 5.306, 12.616], [2.864, 5.995, 11.83], [5.176, 6.732, 5.874], [1.083, 5.178, 8.46], [6.45, 5.825, 7.991], [5.37, 0.556, 8.021], [7.87, 1.483, 18.772], [3.984, 5.6, 17.205], [7.563, 4.191, 21.122], [7.17, 3.766, 13.422], [5.888, 9.593, 17.696], [9.27, 5.867, 19.207], [7.564, 7.972, 22.501], [0.568, 6.725, 20.92], [4.063, 4.196, 21.132], [5.814, 5.307, 21.406], [4.062, 7.975, 22.507], [4.309, 8.269, 17.268], [5.814, 0.063, 21.414], [0.564, 4.196, 21.132], [9.313, 1.426, 22.894], [4.073, 0.285, 17.297], [2.312, 1.431, 22.901], [4.063, 2.727, 22.525], [5.814, 1.428, 22.892], [0.664, 6.532, 18.68], [7.379, 6.872, 18.801], [9.62, 1.927, 17.288], [2.314, 9.123, 22.938], [2.313, 3.875, 22.945], [5.786, 8.173, 19.278], [7.617, 5.534, 17.281], [9.31, 3.871, 22.943], [0.566, 9.45, 21.122], [4.056, 1.478, 20.938], [5.824, 0.576, 19.245], [2.312, 6.68, 22.885], [9.363, 0.158, 19.354], [7.562, 1.473, 20.936], [9.15, 3.829, 15.695], [0.63, 4.886, 17.478], [5.777, 5.58, 19.115], [7.162, 8.028, 17.208], [5.826, 4.536, 17.241], [0.943, 6.886, 14.523], [4.051, 6.726, 20.921], [0.447, 1.333, 18.759], [0.565, 7.973, 22.506], [5.816, 9.119, 22.933], [2.314, 0.069, 21.419], [7.564, 9.446, 21.115], [2.102, 7.955, 18.404], [7.53, 0.238, 17.242], [4.062, 9.45, 21.122], [2.564, 4.118, 17.41], [0.563, 2.726, 22.526], [3.867, 1.506, 18.861], [9.315, 6.676, 22.874], [4.028, 6.983, 18.754], [9.313, 5.307, 21.406], [2.313, 5.313, 21.41], [2.572, 9.444, 17.038], [2.308, 0.21, 19.304], [5.816, 3.873, 22.944], [8.799, 6.349, 14.569], [2.704, 2.98, 15.794], [5.812, 6.679, 22.872], [0.565, 1.478, 20.939], [7.563, 2.724, 22.522], [2.386, 5.53, 19.261], [9.411, 2.932, 19.364], [9.312, 9.116, 22.931], [10.234, 7.451, 16.947], [9.139, 4.039, 17.66], [9.315, 0.063, 21.415], [7.162, 3.124, 17.814], [7.562, 6.719, 20.918], [8.962, 4.402, 13.935], [9.909, 7.594, 15.271], [6.809, 7.486, 15.126], [1.975, 8.317, 12.502], [6.581, 0.846, 13.815], [0.86, 0.016, 17.104], [8.584, 8.741, 15.202], [4.461, 3.185, 17.936], [5.4, 10.345, 14.128], [7.787, 7.412, 12.243], [9.514, 0.3, 15.8], [10.189, 1.494, 14.229], [2.068, 2.652, 18.661]]}, "structure_after_r2SCAN": {"cell_angstrom": [10.5, 10.5, 28.0], "elements": "O O Si Si Si Si O Si O O O Si O O O O O O O O Si Si Si Si O O O O O O O Si O O O O O O Si O Si O O O Si Si Si Si O O Si Si Si O O O Si O O O O O O Si Si Si O O O O O O Hf O O O Hf O Hf O O Hf Hf O Hf O O O O Hf O Hf Hf O O O O O O O O O O O O O O O O Hf O O Hf Hf O Hf O O O O Hf Hf Hf O Hf Hf Hf Hf O O O O O O Hf O O O O Hf Hf O O Hf V Y O O O O O V O Y O O", "tags": "010000111110011101010010010000100010011011011011111011111011000100110000112111222221222122211122112221212111111212222112121212211211222112112121111111111111", "positions_angstrom": [[1.488, 1.186, 6.855], [4.199, 0.26, 10.53], [5.208, 3.607, 6.199], [2.001, 6.512, 8.42], [0.108, 1.765, 7.549], [2.524, 10.424, 6.629], [10.688, 3.454, 13.064], [9.916, 1.311, 10.486], [4.561, 2.99, 13.643], [4.33, 0.61, 14.524], [5.936, 4.702, 15.199], [10.142, 4.735, 7.849], [2.964, 9.984, 8.148], [8.979, 7.651, 9.973], [2.649, 8.64, 15.249], [5.933, 8.799, 13.113], [0.076, 7.246, 5.055], [5.731, 8.937, 15.607], [6.92, 10.474, 6.067], [0.143, 8.793, 14.494], [5.449, 0.636, 6.401], [6.545, 5.991, 6.34], [4.507, 5.852, 11.429], [3.738, 6.014, 6.064], [5.057, 3.62, 7.815], [6.738, 3.919, 9.831], [7.717, 6.801, 5.585], [5.443, 2.107, 5.722], [2.614, 6.814, 5.231], [1.752, 9.341, 5.697], [2.053, 7.223, 9.881], [5.653, 4.68, 8.878], [9.348, 0.839, 7.04], [1.266, 7.563, 7.424], [6.951, 9.192, 10.633], [9.539, 5.99, 7.029], [3.376, 6.123, 7.649], [5.301, 7.249, 11.152], [8.283, 3.922, 10.265], [9.103, 8.836, 6.17], [1.597, 8.124, 14.172], [0.225, 1.696, 9.134], [10.342, 3.314, 7.069], [0.478, 1.257, 11.646], [5.763, 4.039, 13.702], [9.23, 7.217, 5.984], [3.483, 2.019, 14.363], [6.494, 8.149, 11.764], [4.546, 5.136, 9.965], [9.099, 4.412, 8.988], [0.641, 1.883, 13.145], [4.172, 0.146, 9.026], [1.758, 6.997, 11.49], [8.762, 2.451, 10.728], [8.626, 5.108, 11.344], [0.162, 6.628, 11.669], [9.077, 6.687, 11.303], [7.96, 9.428, 8.264], [2.231, 1.72, 13.416], [9.291, 10.33, 10.314], [6.523, 4.466, 5.773], [3.907, 4.44, 5.636], [3.986, 0.092, 5.882], [8.33, 9.16, 9.794], [1.427, 7.761, 5.807], [8.323, 10.082, 6.838], [5.343, 5.24, 12.669], [2.937, 5.92, 11.851], [5.176, 6.732, 5.874], [1.083, 5.178, 8.46], [6.45, 5.825, 7.991], [5.37, 0.556, 8.021], [7.84, 0.912, 18.8], [4.025, 5.092, 17.234], [7.565, 3.596, 21.146], [7.195, 3.478, 13.233], [5.845, 9.029, 17.757], [9.268, 5.279, 19.233], [7.566, 7.377, 22.525], [0.57, 6.13, 20.944], [4.066, 3.602, 21.156], [5.816, 4.713, 21.43], [4.064, 7.38, 22.531], [4.218, 7.778, 17.36], [5.816, -0.531, 21.438], [0.566, 3.601, 21.156], [9.315, 0.831, 22.918], [4.087, -0.192, 17.334], [2.315, 0.836, 22.925], [4.065, 2.132, 22.549], [5.816, 0.833, 22.916], [0.653, 5.951, 18.706], [7.38, 6.293, 18.837], [9.568, 1.402, 17.28], [2.316, 8.528, 22.962], [2.316, 3.281, 22.969], [5.786, 7.607, 19.328], [7.631, 4.967, 17.313], [9.312, 3.276, 22.967], [0.568, 8.855, 21.146], [4.058, 0.883, 20.962], [5.818, 0.013, 19.291], [2.314, 6.086, 22.909], [9.353, -0.401, 19.379], [7.564, 0.878, 20.96], [9.041, 3.325, 15.679], [0.634, 4.314, 17.482], [5.801, 5.009, 19.142], [7.045, 7.402, 17.219], [5.842, 3.986, 17.267], [1.033, 6.614, 14.574], [4.054, 6.131, 20.945], [0.408, 0.774, 18.752], [0.568, 7.378, 22.53], [5.818, 8.524, 22.957], [2.316, -0.526, 21.443], [7.566, 8.851, 21.139], [2.059, 7.384, 18.5], [7.5, -0.365, 17.3], [4.064, 8.855, 21.146], [2.598, 3.61, 17.458], [0.565, 2.131, 22.55], [3.873, 0.988, 18.9], [9.317, 6.081, 22.898], [4.014, 6.435, 18.793], [9.316, 4.712, 21.43], [2.315, 4.718, 21.434], [2.511, 9.002, 17.244], [2.313, -0.38, 19.283], [5.819, 3.278, 22.968], [8.872, 5.897, 14.536], [2.976, 2.691, 15.735], [5.814, 6.084, 22.896], [0.567, 0.883, 20.963], [7.566, 2.129, 22.546], [2.391, 4.941, 19.271], [9.397, 2.356, 19.372], [9.314, 8.522, 22.955], [10.229, 6.892, 16.972], [9.13, 3.475, 17.665], [9.317, -0.532, 21.439], [7.143, 2.547, 17.82], [7.564, 6.125, 20.942], [9.0, 3.956, 13.939], [9.939, 7.145, 15.305], [6.846, 6.955, 15.166], [2.001, 8.183, 12.58], [7.121, 0.444, 14.504], [0.76, -0.501, 17.125], [8.566, 8.239, 15.311], [4.464, 2.706, 18.082], [5.749, 10.101, 14.368], [7.868, 7.334, 12.242], [9.377, -0.102, 15.694], [10.176, 1.143, 14.166], [2.061, 2.053, 18.582]]}, "run_times": ["melt and quench of 2 cells with the learned potential PET-MAD, 64 runs (156 atoms): 1,928 to 7,287 s each on 4 vCPUs (AMD EPYC, Intel Xeon).", "r²SCAN relaxation, 128 runs (156 atoms): 80 to 894 s each on 16 vCPUs (AMD EPYC, Intel Xeon).", "HSE06 single point, 4 runs (156 atoms): 507 to 569 s each on 16 vCPUs (AMD EPYC)."]}